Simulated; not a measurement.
{"property": "XPS core-level shifts at a defect", "host": "monoclinic HfO₂", "formula": "HfO2", "space_group": "P2_1/c", "defect": "N on a site of O next to Si on a site of Hf", "symbol": "N_O–Si_Hf(-1)", "charge": -1, "series": ["Core-level shifts of N in monoclinic HfO₂", "Core-level shifts of Si in monoclinic HfO₂", "Core-level shifts of the host's atoms around a guest on a site of O next to Si on a site of Hf in monoclinic HfO₂"], "method": "Every value is calculated by DFT, and not measured, in the plane-wave PAW program VASP 6.6.1. The cell has 144 sites, on a lattice from r²SCAN in our DFT code, with one mean-value k-point, a cutoff of 410 eV and the PAW files Hf_sv_GW, N, O and Si_GW. The start is the lowest state of this charge in an earlier search of many sites, shapes and spins, in r²SCAN and HSE06. Its relaxation is in the meta-GGA r²SCAN, as a closed shell. That state's bonds, charges and core levels are used to choose at most three atoms, within 5.5 Å of the defect. On that structure, r²SCAN, the screened hybrid HSE06 and the GGA PBEsol give each one's binding energy as the difference of two total energies (ΔSCF), without and with a whole core hole. Its electron leaves the cell, the valence electrons relax, and the atoms and the other core electrons are held. The hole has no spin, and there is no spin–orbit coupling. Such an energy holds a constant of the PAW file, so only its shift is given, from a reference in the same supercell. Our own code aligns each cell with the perfect one by its far atoms' core levels, and takes out the potential of a charged defect's images, as Kumagai and Oba's point charges (Phys. Rev. B 89, 195205) in the crystal's calculated static permittivity. Bader charges are from critic2, with the smooth valence density summed in the whole density's basins, so they can differ from all-electron ones. The warm-ups start from neutral atoms' density, which in a charged cell draws a harmless warning from VASP's mixer (BRMIX).", "definitions": "A positive shift is to a higher binding energy. It's that between two peaks of one sample, with one Fermi level, in the limit of few defects. A defect that moves the Fermi level also moves all the peaks together, which isn't counted. A charged defect's own potential is counted, with no screening by free carriers or by a nearby defect of the other sign. The initial-state part is from the Kohn–Sham core level in the ground state, and the screening part is the rest, which is negative where the electrons screen the hole better than at the reference. The final state is the one that an SCF with a closed shell reached, and there are no satellites, widths or intensities. Few atoms lie beside a dilute defect, so a shift doesn't show that its peak could be seen. A small v is a vacancy.", "lab_check": "This method missed its lab check, whose mark was a mean miss of 25%. On 36 shifts of a host's atom with one or two known bonds changed, r²SCAN's mean miss was 0.63 eV, or 56% of the measured shifts' mean size (59% in HSE06 and 52% in PBEsol). Of the 34 that were measured at 0.3 eV or more, it gave 33 the right sign and 1 almost no shift, but it gave the smaller shift of Si–H in silicon the wrong sign. All are lines of O, C, Si, Ge or As, so no metal's line was checked, and none was measured at a lone defect in a bulk crystal. They are of the same bond at a surface, at an interface or in a film, where its strain, screening and charge differ. Our shift was too large in 13 of the 14 where our defect was charged (mostly O–H), and too small in 15 of the 22 where it was neutral. On 6 shifts between two forms of a guest, mostly in heavily doped or implanted samples, r²SCAN's mean miss was 2.55 eV (89%), with every sign right. Most of that miss is from two shifts in SiO₂ between forms of opposite charge, which it made about 2.5 times too large.", "known_error": "In our tests in r²SCAN, a cell about twice as large moved 35 shifts at 16 charged defects by a mean 0.02 eV (1.5% of their mean size) and at most 0.08, and 12 shifts at 6 neutral ones by a mean 0.04 eV (6%) and at most 0.15, at a deep defect in silicon. A cutoff of 600 eV with harder PAW files for the light elements moved 20 shifts by a mean 0.01 eV (0.7%). Like atoms' core levels in the perfect cells differ by up to 0.04 eV, and mostly by under 0.01, so a shift of under 0.1 eV means little. Searching 61 defects again, with three times the random moves, found a lower state at 7 of their 183 stable charges (4%).", "notes": ["In our tests on a few gas molecules, the frozen core of this PAW file for Si made Si 2p shifts about 10% larger than all-electron ΔSCF's in PySCF with bonds to F or Cl, and about 20% with bonds to O.", "In our tests on a few gas molecules, this PAW file for Hf, with its frozen core, made Hf 4f shifts from the HfO₂ molecule's line about 0.3 eV (19%) larger than all-electron ΔSCF's in PySCF."], "lines": [{"line": "N 1s", "atom": "N1", "which": "the defect's own N", "neighbours_in_r²SCAN": "1 Si at 1.76 Å and 3 Hf at 2.22 to 2.30 Å", "Bader_charge_in_r²SCAN_e": -1.93, "against": "the line of N_O(-1) in the same crystal", "shift_eV": {"r²SCAN": 0.69, "HSE06": 0.7, "PBEsol": 0.63}, "agreement_between_methods": "The three methods agree on the sign. They span 0.07 eV, or 10% of their mean size.", "parts_in_r²SCAN_eV": {"initial_state": 0.56, "screening": 0.13}, "alignment_and_images_included_in_r²SCAN_eV": -0.06, "reference_sites_in_r²SCAN": [{"neighbours": "4 Hf at 2.10 to 2.17 Å and 4 O at 2.57 to 2.70 Å", "Bader_charge_e": -1.7}]}, {"line": "Si 2p", "atom": "Si2", "which": "the defect's own Si", "neighbours_in_r²SCAN": "3 O at 1.66 to 1.70 Å and 1 N at 1.76 Å", "Bader_charge_in_r²SCAN_e": 3.09, "against": "the line of Si_Hf(0) in the same crystal", "shift_eV": {"r²SCAN": -0.89, "HSE06": -0.89, "PBEsol": -0.82}, "agreement_between_methods": "The three methods agree on the sign. They span 0.07 eV, or 8% of their mean size.", "parts_in_r²SCAN_eV": {"initial_state": -0.71, "screening": -0.18}, "alignment_and_images_included_in_r²SCAN_eV": -0.17, "reference_sites_in_r²SCAN": [{"neighbours": "4 O at 1.64 to 1.73 Å", "Bader_charge_e": 3.15}]}, {"line": "Hf 4f", "atom": "Hf8", "which": "the Hf whose bonds the defect changes most, or one of several such, which is on or near a site of its own, 2.3 Å from the nearest part of the defect", "neighbours_in_r²SCAN": "6 O at 2.07 to 2.27 Å and 1 N at 2.30 Å", "Bader_charge_in_r²SCAN_e": 2.63, "against": "the line of Hf in the perfect crystal", "shift_eV": {"r²SCAN": -0.41, "HSE06": -0.42, "PBEsol": -0.39}, "agreement_between_methods": "The three methods agree on the sign. They span 0.03 eV, or 7% of their mean size.", "parts_in_r²SCAN_eV": {"initial_state": -0.35, "screening": -0.06}, "alignment_and_images_included_in_r²SCAN_eV": -0.23, "reference_sites_in_r²SCAN": [{"neighbours": "7 O at 2.04 to 2.25 Å", "Bader_charge_e": 2.65}]}], "structure_in_r²SCAN": {"shape": "One N lies 0.44 Å from a 4-fold site of O, with 1 Si at 1.76 Å, 3 Hf at 2.22 to 2.30 Å and 6 O at 2.45 to 2.82 Å. One Si lies 0.74 Å from a 7-fold site of Hf, with 3 O at 1.66 to 1.70 Å and 1 N at 1.76 Å. Those two atoms are 1.76 Å apart. The site of O that holds N is of kind 1 of 2, which has 4 Hf at 2.14 to 2.25 Å in the perfect crystal.", "largest_force_eV_per_Å": 0.03, "triplet_above_the_closed_shell_at_this_structure_and_k_point_eV": 4.35, "nearest_and_most_shifted_atoms": {"columns": "atom, x, y and z (Å from the defect's middle), Bader charge (e), and initial-state shift (eV; Hf 4f, N 1s, O 1s and Si 2p) from its own site in the perfect crystal, or for one of the defect's own atoms from its reference", "rows": ["N1 0.807 0.267 -0.221 -1.93 +0.56", "Si2 -0.807 -0.267 0.221 +3.09 -0.71", "O3 -1.499 0.770 1.320 -1.49 +0.33", "O4 -1.411 0.209 -1.271 -1.45 +0.22", "O5 -1.865 -1.600 0.305 -1.48 +0.28", "Hf6 1.753 1.796 1.084 +2.63 -0.27", "Hf7 0.073 1.507 -1.980 +2.61 -0.31", "Hf8 2.170 -1.119 -1.450 +2.63 -0.35", "O9 0.718 2.944 -0.574 -1.35 -0.14", "O10 0.811 -2.433 -0.607 -1.29 -0.80", "O11 0.867 0.492 2.501 -1.29 -0.89", "O12 1.627 0.381 -2.919 -1.36 -0.16", "Hf13 -2.913 -1.136 -1.602 +2.62 -0.15", "O14 0.347 -2.226 2.170 -1.30 -0.90", "O15 3.051 -1.806 0.357 -1.28 -0.35", "O16 3.530 0.789 1.373 -1.30 -0.23", "Hf17 1.799 -3.250 1.086 +2.65 -0.44", "Hf18 1.387 -1.126 3.668 +2.64 -0.45", "Hf19 0.061 -3.743 -1.956 +2.64 -0.38", "O20 2.670 -2.565 2.954 -1.29 -0.43", "O21 1.203 -4.854 -0.302 -1.35 -0.40"]}, "references": {"N_O(-1)": "One N lies on a 4-fold site of O, with 4 Hf at 2.10 to 2.17 Å and 4 O at 2.57 to 2.70 Å. The site of O that holds N is of kind 1 of 2, which has 4 Hf at 2.14 to 2.25 Å in the perfect crystal.", "Si_Hf(0)": "One Si lies 0.52 Å from a 7-fold site of Hf, with 4 O at 1.64 to 1.73 Å."}, "primitive_cell_Å": ["5.1136 0.0000 -0.0068", "0.0000 5.1816 0.0000", "-0.8647 0.0000 5.2237"], "supercell_matrix": [[-1, 2, -1], [1, 2, 1], [2, -1, -1]], "nearest_image_Å": 12.4}, "run_times": ["r²SCAN relaxation in VASP, with core levels and a triplet's single point, 3 runs (144 atoms): 472 to 628 s each on 16 vCPUs (AMD EPYC, Intel Xeon).", "r²SCAN relaxation of the perfect cell in VASP, with core levels and Bader charges (144 atoms): 341 s on 16 vCPUs (AMD EPYC).", "r²SCAN single point in VASP, and its Bader charges in critic2, 4 runs (144 atoms): 196 to 274 s each on 16 vCPUs (AMD EPYC, Intel Xeon).", "r²SCAN single points without a core hole and with each, in VASP, from a semilocal warm-up, 5 runs (144 atoms): 379 to 891 s each on 16 vCPUs (AMD EPYC).", "HSE06 single point without a core hole, in VASP, from a semilocal warm-up, 4 runs (144 atoms): 1,096 to 2,164 s each on 16 vCPUs (AMD EPYC, Intel Xeon).", "HSE06 single point with a core hole, in VASP, from a semilocal warm-up, 8 runs (144 atoms): 1,247 to 2,163 s each on 16 vCPUs (AMD EPYC, Intel Xeon).", "PBEsol single points without a core hole and with each, in VASP, from a semilocal warm-up, 5 runs (144 atoms): 199 to 684 s each on 16 vCPUs (AMD EPYC).", "PBEsol single point without a core hole, in VASP, from a semilocal warm-up (144 atoms): 222 s on 16 vCPUs (AMD EPYC)."]}